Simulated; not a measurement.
{"formula": "La3FeWO6S3", "space_group": "P6_3/m", "property": "magnetic ground state among collinear orders", "method": {"name": "r²SCAN", "program": "dft", "known_error": "On insulators without a U in our tests, it told rightly whether a magnet has a net moment or is an antiferromagnet in 124 of 135, missed measured ordered moments by 0.4 μB on average, and gave an order to 9 of 22 that really have none. Its competing phases and elements may have used any of our builds. Put on one zero, their energies agreed within 0.13 meV per atom in nine of ten, but about one magnetic run in fifty ended in another state."}, "notes": ["The moments are spins alone, and a site's is that within a sphere whose radius is about 0.4 of its atom's shortest bond.", "The values with spin–orbit coupling rest on a further run, with no atom moved and the spins started along c. All the others leave it out."], "caution": "Some of these results are doubtful; see the notes after them.", "structure": {"cell": {"a": 9.465, "c": 5.545}, "sites": [["La", "6h", 0.4082, 0.089, 0.25], ["Fe", "2b", 0, 0, 0], ["W", "2c", "1/3", "2/3", 0.25], ["O", "12i", 0.1633, 0.5285, 0.0262], ["S", "6h", 0.045, 0.8171, 0.25]], "relaxed_in": "r²SCAN", "starting_structure": "a calculated one from the Open Quantum Materials Database"}, "values": {"magnetic_order": "antiferromagnetic", "kind_of_order_is_decided_in_this_method": true, "net_moment_μB_per_formula_unit": 0.0, "site_moments_μB": {"Fe": [3.61, -3.61]}, "with_spin_orbit": {"sizes_of_spin_moments_μB": {"Fe": 3.61}}, "without_it_on_the_same_k_points": {"sizes_of_spin_moments_μB": {"Fe": 3.61}}, "list_of_orders": [{"order": "spins opposed in all of the Fe–Fe pairs at 2.77 Å and 2/3 at 9.46 Å", "energy_meV_per_magnetic_atom": -136}, {"order": "the ground state's order (spins opposed in all of the Fe–Fe pairs at 2.77 Å and none at 9.46 Å)", "energy_meV_per_magnetic_atom": -136}, {"order": "spins opposed in half of the Fe–Fe pairs at 2.77 Å and none at 9.46 Å", "energy_meV_per_magnetic_atom": -50}, {"order": "parallel spins", "energy_meV_per_magnetic_atom": 0}]}, "ground_state": {"method": "r²SCAN", "program": "dft", "energy_above_hull_meV_per_atom": 0}, "notes_on_the_results": {"notes": ["By their coarse meshes of k-points, the list's energies can be several meV off.", "Spins are opposed in all of the Fe–Fe pairs at 2.77 Å. The spins form alternating (001) layers, 2.8 Å apart.", "This is the lowest state found from 20 collinear starts. The list's distances and energies, per Fe, are from rougher runs with fewer k-points, on one structure close to the final one. With the two compared states relaxed and with the full k-points, this state lies 130 meV per Fe below parallel spins. The list leaves out further states, from +0.4 up. In the list, the state at 0 is a metal.", "Without a U, the gap in r²SCAN of a compound with moments on an open d shell can be several times too narrow."]}}